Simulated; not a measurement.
{"formula": "BaSr3Si2", "space_group": "Pmc2_1", "property": "lattice thermal conductivity", "of": {"temperature_K": 300}, "method": {"name": "the phonons' Boltzmann equation with three-phonon, four-phonon and isotope scattering, and wave-like tunnelling between branches, on forces from r²SCAN", "program": "The DFT code, phono3py 4.13 and FourPhonon 1.3, with our own scripts for the force constants", "known_error": "In our test of r²SCAN near 300 K on 44 crystals that are bonded in three dimensions, it lay typically 13% above single crystals' measured values and 50% above polycrystals', and one in ten was off by a factor of 2."}, "notes": ["Ba and Sr are ordered here on sites with like surroundings, over which a real sample may mix them at random. The conductivity is the ordered model's. Scattering by disorder is left out, so the disordered alloy's may be several times lower, above all where it mixes unlike masses.", "The conductivity is a mean over directions, for the perfect lattice as it is at 0 K, whether or not that survives to this temperature.", "The force constants were fitted to the forces in 118 randomly displaced supercells, with Born charges found by perturbation theory with r²SCAN.", "The strongest bonds set the cubic forces' share, which says little of a loosely held atom.", "The carriers' medians are weighted by the heat that each mode carries, and that of the free path needn't be the product of the other two. These medians follow whichever modes still carry the heat, so more scattering can raise them.", "Branches are counted from the lowest at each wavevector.", "The phonons' mesh has 637 wavevectors, and a listed mode's share of the heat is that of all its equivalent wavevectors together. The modes nearest Γ also stand for the longer waves that the mesh misses, so their shares, and those of the lowest frequencies, depend on the mesh.", "Tunnelling between branches is in the conductivity, and is left out of the shares of the heat and of the medians.", "An element's sites are numbered in the order in which the structure lists them.", "Wavevectors q are in the reciprocal axes of the conventional cell."], "caution": "The crystal's structure or ground state is in some doubt; see the notes after the results.", "structure": {"cell": {"a": 5.198, "b": 9.618, "c": 8.353}, "sites": [["Ba", "2a", 0, 0.0756, 0], ["Sr", "2a", 0, 0.3314, 0.3726], ["Sr", "2b", 0.5, 0.174, 0.6678], ["Sr", "2b", 0.5, 0.4254, 0.0439], ["Si", "2a", 0, 0.3547, 0.7589], ["Si", "2b", 0.5, 0.1516, 0.2786]], "relaxed_in": "r²SCAN", "starting_structure": "a calculated one from the Alexandria database"}, "values": {"conductivity_W_per_m_K": 1.1, "conductivity_by_axis_W_per_m_K": {"a": 1.1, "b": 1.1, "c": 1.0}, "isotopically_pure_conductivity_W_per_m_K": 1.1, "conductivity_in_100_nm_grains_W_per_m_K": 0.84, "conductivity_by_axis_within_one_100_nm_grain_W_per_m_K": {"a": 0.93, "b": 0.8, "c": 0.8}, "frequency_below_which_heat_is_carried_in_100_nm_grains_cm-1": {"50%": 41, "90%": 121}, "percent_of_heat_by_the_lowest_three_branches_in_100_nm_grains": 55, "lattice_thermal_diffusivity_mm2_per_s": 0.93, "isochoric_heat_capacity_MJ_per_m3_K": 1.15, "heat_carriers": {"median_free_path_nm": 16, "median_speed_km_per_s": 1.8, "median_lifetime_ps": 8.4, "percent_of_heat_capacity_that_carries_half_the_heat": 1.0}, "frequency_below_which_heat_is_carried_cm-1": {"50%": 34, "90%": 111}, "percent_of_heat_by_frequency_cm-1": {"0 to 20": 27, "20 to 40": 32, "40 to 60": 15, "60 to 80": 7, "80 to 100": 6, "100 to 120": 5, "120 to 140": 4, "over 140": 4}, "percent_of_heat_by_branch": {"1": 18, "2": 20, "3": 27, "4": 3, "5": 3, "6": 2, "7 to 36": 27}, "modes_that_carry_the_most_heat": [{"branch": 3, "at": "q = (0, 1/7, 0)", "equivalent_wavevectors": 2, "frequency_cm-1": 19, "speed_km_per_s": 3.7, "lifetime_ps": 52, "percent_of_heat": 4.1}, {"branch": 3, "at": "q = (1/13, 0, 0)", "equivalent_wavevectors": 2, "frequency_cm-1": 19, "speed_km_per_s": 3.7, "lifetime_ps": 51, "percent_of_heat": 3.9}, {"branch": 3, "at": "q = (0, 1/7, 1/7)", "equivalent_wavevectors": 4, "frequency_cm-1": 28, "speed_km_per_s": 3.5, "lifetime_ps": 22, "percent_of_heat": 2.8}, {"branch": 3, "at": "q = (1/13, 1/7, 1/7)", "equivalent_wavevectors": 8, "frequency_cm-1": 34, "speed_km_per_s": 3.4, "lifetime_ps": 12, "percent_of_heat": 2.6}, {"branch": 3, "at": "q = (0, 0, 1/7)", "equivalent_wavevectors": 2, "frequency_cm-1": 20, "speed_km_per_s": 3.4, "lifetime_ps": 27, "percent_of_heat": 2.1}, {"branch": 3, "at": "q = (1/13, 1/7, 0)", "equivalent_wavevectors": 4, "frequency_cm-1": 26, "speed_km_per_s": 3.6, "lifetime_ps": 17, "percent_of_heat": 2.1}, {"branch": 3, "at": "q = (1/13, 0, 1/7)", "equivalent_wavevectors": 4, "frequency_cm-1": 29, "speed_km_per_s": 3.8, "lifetime_ps": 13, "percent_of_heat": 2.0}, {"branch": 2, "at": "q = (0, 1/7, 0)", "equivalent_wavevectors": 2, "frequency_cm-1": 11, "speed_km_per_s": 2.2, "lifetime_ps": 68, "percent_of_heat": 1.8}], "heat_capacity_weighted_anharmonic_linewidth_percent_of_frequency": 2.4, "cubic_forces_at_classical_thermal_displacements_percent_of_harmonic": 18, "four_phonon_percent_of_heat_carrying_phonons_scattering": 12, "tunnelling_percent_of_conductivity": 12}, "ground_state": {"method": "r²SCAN", "program": "dft", "energy_above_hull_meV_per_atom": 4, "magnetic_order": "none"}, "notes_on_the_results": {"notes": ["The conductivity would be 14% higher without four-phonon scattering, and unchanged in the relaxation-time approximation.", "Our own correction for the longest sound waves, which phono3py's mesh samples poorly, gives 12% of the conductivity.", "The grains' walls are taken to scatter every phonon. The conductivity in grains includes 0.13 W/(m K) of tunnelling, which was calculated again with the walls' scattering added to the modes' widths. The values by axis within one grain include tunnelling.", "Tunnelling isn't calculated again for the mean values without four-phonon scattering and with one isotope of each element, but is held at 0.13 W/(m K).", "By the fitted force constants, the lowest optical mode at Γ is 52 cm⁻¹, moving the atoms mostly along a, with 73% of its kinetic energy on Ba and 22% on Sr (18% on Sr3); and the lowest mode of the waves that double the cell, at q = (0, 1/2, 0), is 31 cm⁻¹, moving the atoms mostly along a, with 54% of its kinetic energy on Ba and 36% on Sr (24% on Sr2). Under 40 cm⁻¹ the fit can be off by tens of cm⁻¹, and can hide a weak instability. A mode can be low because its atoms are heavy, so these shares needn't show which atom is held most loosely.", "A separate calculation of its harmonic spectrum, by frozen waves, found no imaginary mode at its own wavevectors.", "The remaining notes are on the crystal's structure and ground state.", "In r²SCAN, a gap as narrow as this crystal's is often half the real one, or less."]}, "run_times": {"this_property": ["Drawing of randomly displaced supercells: 2 s on 4 vCPUs (AMD EPYC).", "r²SCAN single point, 122 runs: from 16 s (48 atoms, 18 k-points) to 80 s (60 atoms, 32 k-points) on 16 vCPUs (AMD EPYC), summing to 64 min.", "r²SCAN DFPT permittivity and Born charges with their ground state (12 atoms, 90 k-points, further k-points of its own for the field's response): 90 s on 16 vCPUs (AMD EPYC).", "phono3py and FourPhonon, phonon Boltzmann transport with three-phonon scattering and randomly sampled four-phonon processes, after a fit of force constants to given forces (12 atoms, 637 three-phonon q-points): 5.8 min on 16 vCPUs (AMD EPYC).", "Together these used 19 vCPU-hours."]}}